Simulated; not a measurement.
{"series": "Hyperfine couplings: added H atoms in amorphous In–Zn oxide (In:Zn = 2:1)", "what_changes": "the site", "about": "These values are gathered from the members' own records, and the series may have further members that aren't given here. A pair of members is compared in the methods that have both. The methods disagree on it if two put it in opposite orders, each by more than any stated margin, and it's otherwise too close to tell if one is within that margin. Signs are counted likewise. A percentage is null where the mean size is within the margin. Agreement between methods doesn't show that they're right.", "quantities": [{"quantity": "the standard deviation of the whole ESR pattern at charge 0 (with a neutral H atom or a hole on O), in mT", "methods_and_checks": ["Plane-wave PAW DFT in VASP 6.6.1, with the potentials In_d, Ga_d_GW, Zn, O and H, at 450 eV, in a periodic amorphous cell of about 72 metal atoms, made self-consistent at the one k-point (¼, ¼, ¼). Each run begins with a rough one in PBEsol, which in a charged cell gives a BRMIX warning, as it starts from neutral atoms. Every run is a single point at a structure that r²SCAN relaxed in our DFT code, in a cell that a learned potential had quenched. A defect's structure is a minimum from a search about one site. It needn't be the lowest there, nor its charge the stable one. The cell has one defect for about 100 O, and a uniform background cancels any charge. Its O are matched to the perfect film's by the least movement, which also names any vacant site, and a distance from the defect is from the nearest of that site and its H. r²SCAN and LAK are meta-GGAs, and HSE06 is a screened hybrid. A hyperfine coupling, as ESR or ENDOR sees it, is between the cell's one unpaired electron and a nucleus, with the atoms at rest, scalar relativity and no spin–orbit coupling. It has an isotropic (Fermi contact) part and a dipolar one, and its principal values include both. The core's polarisation is included for O, and left out for the metals. The nuclear g-factors are 5.586 for ¹H, −0.758 for ¹⁷O, 1.231 for ¹¹⁵In, 1.344 for ⁶⁹Ga and 0.350 for ⁶⁷Zn, from PySCF's table. An atom's spin is that within its own sphere, so the atoms' spins add up to less than one, and H's small sphere holds only about 37% of a neutral H atom's. The spread is the share of the atoms over which the spin lies, by the participation ratio of their spins' sizes. The pattern's standard deviation is that in field of all the ESR lines together, resolved splittings included, from the couplings of all the cell's In, Ga and H, taken as those isotopes, over all directions, at a g of 2 and in a much greater field. It isn't one line's width, and where one nucleus gives most of it, ESR may see separate lines. In, Ga and Zn count as bonded to O within 2.65, 2.35 and 2.5 Å, and to H within 2.45, 2.2 and 2.25, and H to O within 1.3. Such a form is almost never the stable one, and many sites have none. Of about 2,100, 99% lay over the mean of the two neighbouring charges in HSE06, and a neutral H atom by 1.7 to 3.2 eV. In eight small radicals in r²SCAN, each element's largest principal values were on average within 3% of those of PySCF with all electrons. In another, whose spin lies in a p orbital of O, r²SCAN's isotropic part there was 50% too large, and HSE06's 4%. At a Zn with spin in its d shell, the core's term that is left out can exceed the isotropic coupling. In six defects' cells in r²SCAN, four k-points moved the largest isotropic coupling by at most 3%, though in three the gap closed, so a larger cell, which wasn't tried, might not hold the electron so. LAK's and HSE06's values are at r²SCAN's structure, and would differ at their own. No second code has repeated a film. Against the largest principal values at ten nuclei, of interstitial Zn in ZnSe, H in CaF₂, muonium in MgO and the radicals ZnH, GaO and InO, HSE06's median miss was 5%, with eight within 30%, which passes our bars of 15% and three quarters. r²SCAN's was 5%, and LAK's 6%. But the only Ga and In among them, in GaO and InO, were 46 and 68% too small in HSE06, 30 and 44% in r²SCAN, and 10 and 12% in LAK. We found no measured coupling of a vacancy, or in a film."], "members": [{"member": "cell 1, site 108", "note": "Its form relaxes to another structure in HSE06, and ionises.", "r²SCAN": 18.6, "LAK": 18.8, "HSE06": 19.5}, {"member": "cell 1, site 127", "note": "Its form relaxes to another structure in HSE06, and ionises."}, {"member": "cell 8, site 113", "note": "Its form relaxes to another structure in HSE06, and ionises.", "r²SCAN": 20.0, "LAK": 19.5, "HSE06": 22.6}, {"member": "cell 8, site 73", "note": "Its form relaxes to another structure in HSE06, and ionises.", "r²SCAN": 16.9, "LAK": 17.3, "HSE06": 18.5}]}, {"quantity": "¹H's isotropic coupling at an H that isn't a hydroxyl's at charge 0 (with a neutral H atom or a hole on O), in MHz", "methods_and_checks": ["Plane-wave PAW DFT in VASP 6.6.1, with the potentials In_d, Ga_d_GW, Zn, O and H, at 450 eV, in a periodic amorphous cell of about 72 metal atoms, made self-consistent at the one k-point (¼, ¼, ¼). Each run begins with a rough one in PBEsol, which in a charged cell gives a BRMIX warning, as it starts from neutral atoms. Every run is a single point at a structure that r²SCAN relaxed in our DFT code, in a cell that a learned potential had quenched. A defect's structure is a minimum from a search about one site. It needn't be the lowest there, nor its charge the stable one. The cell has one defect for about 100 O, and a uniform background cancels any charge. Its O are matched to the perfect film's by the least movement, which also names any vacant site, and a distance from the defect is from the nearest of that site and its H. r²SCAN and LAK are meta-GGAs, and HSE06 is a screened hybrid. A hyperfine coupling, as ESR or ENDOR sees it, is between the cell's one unpaired electron and a nucleus, with the atoms at rest, scalar relativity and no spin–orbit coupling. It has an isotropic (Fermi contact) part and a dipolar one, and its principal values include both. The core's polarisation is included for O, and left out for the metals. The nuclear g-factors are 5.586 for ¹H, −0.758 for ¹⁷O, 1.231 for ¹¹⁵In, 1.344 for ⁶⁹Ga and 0.350 for ⁶⁷Zn, from PySCF's table. An atom's spin is that within its own sphere, so the atoms' spins add up to less than one, and H's small sphere holds only about 37% of a neutral H atom's. The spread is the share of the atoms over which the spin lies, by the participation ratio of their spins' sizes. The pattern's standard deviation is that in field of all the ESR lines together, resolved splittings included, from the couplings of all the cell's In, Ga and H, taken as those isotopes, over all directions, at a g of 2 and in a much greater field. It isn't one line's width, and where one nucleus gives most of it, ESR may see separate lines. In, Ga and Zn count as bonded to O within 2.65, 2.35 and 2.5 Å, and to H within 2.45, 2.2 and 2.25, and H to O within 1.3. Such a form is almost never the stable one, and many sites have none. Of about 2,100, 99% lay over the mean of the two neighbouring charges in HSE06, and a neutral H atom by 1.7 to 3.2 eV. In eight small radicals in r²SCAN, each element's largest principal values were on average within 3% of those of PySCF with all electrons. In another, whose spin lies in a p orbital of O, r²SCAN's isotropic part there was 50% too large, and HSE06's 4%. At a Zn with spin in its d shell, the core's term that is left out can exceed the isotropic coupling. In six defects' cells in r²SCAN, four k-points moved the largest isotropic coupling by at most 3%, though in three the gap closed, so a larger cell, which wasn't tried, might not hold the electron so. LAK's and HSE06's values are at r²SCAN's structure, and would differ at their own. No second code has repeated a film. Against the largest principal values at ten nuclei, of interstitial Zn in ZnSe, H in CaF₂, muonium in MgO and the radicals ZnH, GaO and InO, HSE06's median miss was 5%, with eight within 30%, which passes our bars of 15% and three quarters. r²SCAN's was 5%, and LAK's 6%. But the only Ga and In among them, in GaO and InO, were 46 and 68% too small in HSE06, 30 and 44% in r²SCAN, and 10 and 12% in LAK. We found no measured coupling of a vacancy, or in a film."], "members": [{"note": "Its form relaxes to another structure in HSE06, and ionises.", "r²SCAN": 957.0, "LAK": 957.0, "HSE06": 1020.0}, {"note": "Its form relaxes to another structure in HSE06, and ionises."}, {"note": "Its form relaxes to another structure in HSE06, and ionises.", "r²SCAN": 803.0, "LAK": 777.0, "HSE06": 912.0}, {"note": "Its form relaxes to another structure in HSE06, and ionises.", "r²SCAN": 823.0, "LAK": 814.0, "HSE06": 913.0}]}, {"quantity": "⁶⁷Zn's isotropic coupling at the metal with the most spin at charge 0 (with a neutral H atom or a hole on O), in MHz", "methods_and_checks": ["Plane-wave PAW DFT in VASP 6.6.1, with the potentials In_d, Ga_d_GW, Zn, O and H, at 450 eV, in a periodic amorphous cell of about 72 metal atoms, made self-consistent at the one k-point (¼, ¼, ¼). Each run begins with a rough one in PBEsol, which in a charged cell gives a BRMIX warning, as it starts from neutral atoms. Every run is a single point at a structure that r²SCAN relaxed in our DFT code, in a cell that a learned potential had quenched. A defect's structure is a minimum from a search about one site. It needn't be the lowest there, nor its charge the stable one. The cell has one defect for about 100 O, and a uniform background cancels any charge. Its O are matched to the perfect film's by the least movement, which also names any vacant site, and a distance from the defect is from the nearest of that site and its H. r²SCAN and LAK are meta-GGAs, and HSE06 is a screened hybrid. A hyperfine coupling, as ESR or ENDOR sees it, is between the cell's one unpaired electron and a nucleus, with the atoms at rest, scalar relativity and no spin–orbit coupling. It has an isotropic (Fermi contact) part and a dipolar one, and its principal values include both. The core's polarisation is included for O, and left out for the metals. The nuclear g-factors are 5.586 for ¹H, −0.758 for ¹⁷O, 1.231 for ¹¹⁵In, 1.344 for ⁶⁹Ga and 0.350 for ⁶⁷Zn, from PySCF's table. An atom's spin is that within its own sphere, so the atoms' spins add up to less than one, and H's small sphere holds only about 37% of a neutral H atom's. The spread is the share of the atoms over which the spin lies, by the participation ratio of their spins' sizes. The pattern's standard deviation is that in field of all the ESR lines together, resolved splittings included, from the couplings of all the cell's In, Ga and H, taken as those isotopes, over all directions, at a g of 2 and in a much greater field. It isn't one line's width, and where one nucleus gives most of it, ESR may see separate lines. In, Ga and Zn count as bonded to O within 2.65, 2.35 and 2.5 Å, and to H within 2.45, 2.2 and 2.25, and H to O within 1.3. Such a form is almost never the stable one, and many sites have none. Of about 2,100, 99% lay over the mean of the two neighbouring charges in HSE06, and a neutral H atom by 1.7 to 3.2 eV. In eight small radicals in r²SCAN, each element's largest principal values were on average within 3% of those of PySCF with all electrons. In another, whose spin lies in a p orbital of O, r²SCAN's isotropic part there was 50% too large, and HSE06's 4%. At a Zn with spin in its d shell, the core's term that is left out can exceed the isotropic coupling. In six defects' cells in r²SCAN, four k-points moved the largest isotropic coupling by at most 3%, though in three the gap closed, so a larger cell, which wasn't tried, might not hold the electron so. LAK's and HSE06's values are at r²SCAN's structure, and would differ at their own. No second code has repeated a film. Against the largest principal values at ten nuclei, of interstitial Zn in ZnSe, H in CaF₂, muonium in MgO and the radicals ZnH, GaO and InO, HSE06's median miss was 5%, with eight within 30%, which passes our bars of 15% and three quarters. r²SCAN's was 5%, and LAK's 6%. But the only Ga and In among them, in GaO and InO, were 46 and 68% too small in HSE06, 30 and 44% in r²SCAN, and 10 and 12% in LAK. We found no measured coupling of a vacancy, or in a film."], "members": [{"member": "cell 1, site 108, Zn 69 (4 O and 1 H)", "note": "Its form relaxes to another structure in HSE06, and ionises.", "r²SCAN": -29.0, "LAK": -31.0, "HSE06": -24.0}, {"note": "Its form relaxes to another structure in HSE06, and ionises."}, {"member": "cell 8, site 113, Zn 59 (4 O and 1 H)", "note": "Its form relaxes to another structure in HSE06, and ionises.", "r²SCAN": -65.0, "LAK": -64.0, "HSE06": -63.0}, {"member": "cell 8, site 73, Zn 54 (5 O and 1 H)", "note": "Its form relaxes to another structure in HSE06, and ionises.", "r²SCAN": -32.0, "LAK": -32.0, "HSE06": -32.0}]}]}